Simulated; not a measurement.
{"formula": "Ge3SbSe6", "space_group": "P2_1/m", "property": "surface energy and work function", "of": {"face": "(1 0 -1)", "terminations": ["Se, with Sb at 0.59 Å, Se at 1.80 Å and GeSe at 3.14 Å beneath it as cut", "Se, with Ge at 0.51 Å, Se at 1.88 Å and Ge at 2.44 Å beneath it as cut"]}, "method": {"name": "r²SCAN+rVV10 on a slab", "program": "dft", "known_error": "In our r²SCAN tests, work functions were 0.2 eV too low on average and up to 0.7 (37 faces of 16 crystals), and five elements' mean surface energies within 21% of measurement; compounds' are untested."}, "notes": ["The surface stress is rough: in our test on one face of a metal, it went from 0.8 to 1.9 N/m with the mesh and the thickness.", "Layers, chains or molecules can stay where the learned potential left them, with forces under the limit, so the outer atoms' moves are unsure.", "The cut isn't flat, but goes round some atoms.", "The cut breaks only long contacts, 3.8 Sb–Se (3.21 Å) per nm², for the two new faces together.", "The slab's two sides differ, so its energy and stress are their means, and any pair of numbers is in the order of the terminations.", "The slab is bare and stoichiometric. A learned potential (PET-OMat) chose its cut and starting positions, from which r²SCAN+rVV10 relaxed it, with its middle held. A reconstruction may have been missed, and no other thickness was tried.", "The values leave out spin–orbit coupling."], "structure": {"cell": {"a": 11.3, "b": 3.665, "c": 12.692, "beta": 106.16}, "sites": [["Ge", "2e", 0.068, 0.25, 0.3678], ["Ge", "2e", 0.4198, 0.25, 0.8839], ["Ge", "2e", 0.6432, 0.25, 0.5455], ["Sb", "2e", 0.8445, 0.25, 0.0407], ["Se", "2e", 0.2713, 0.25, 0.3121], ["Se", "2e", 0.3969, 0.25, 0.0735], ["Se", "2e", 0.4426, 0.25, 0.5996], ["Se", "2e", 0.7418, 0.25, 0.2067], ["Se", "2e", 0.8466, 0.25, 0.4928], ["Se", "2e", 0.9948, 0.25, 0.8601]], "relaxed_in": "r²SCAN+rVV10", "starting_structure": "a calculated one from the Alexandria database", "slab": {"atoms": 40, "thickness_A": 19.1, "surface_cell": {"a": 3.66, "b": 14.46, "gamma": 90.0}}}, "values": {"mean_surface_energy_J_per_m2": 0.26, "work_function_eV": [4.83, 5.13], "mean_tensile_surface_stress_averaged_over_directions_N_per_m": 0.3, "outer_atoms_move_out_from_slab_middle_A": [{"Se": 0.34}, {"Se": -0.05}]}, "ground_state": {"method": "r²SCAN+rVV10", "program": "dft", "energy_above_hull_meV_per_atom": 107, "magnetic_order": "none"}, "notes_on_the_results": {"notes": ["Another cut of this face gives 0.27 J/m²."]}, "run_times": {"this_property": ["The learned potential PET-OMat, first guess at the structure, which DFT may not use (20 atoms): 9 s on 4 vCPUs (AMD EPYC).", "The learned potential PET-OMat, screening and relaxations of candidate slabs, 4 runs (at most 112 atoms): from 63 s (1 face) to 5.7 min (12 faces) on 16 vCPUs, summing to 10 min.", "r²SCAN+rVV10 relaxation in a fixed cell, 5 runs (cell with vacuum): from 59 s (20 atoms, 40 k-points, 6 steps) to 3.5 min (40 atoms, 30 k-points, 11 steps) on 16 vCPUs (AMD EPYC), summing to 11 min.", "r²SCAN+rVV10 single point, 9 runs: from 30 s (20 atoms, 75 k-points, cell with vacuum) to 87 s (40 atoms, 60 k-points, cell with vacuum) on 16 vCPUs, summing to 9.3 min.", "Together these used 8.0 vCPU-hours.", "These runs were for 5 cuts of its faces together."]}}